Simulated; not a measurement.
{"formula": "SnS", "space_group": "Fm-3m", "property": "Seebeck coefficient against doping and temperature", "of": {"carriers": "holes"}, "method": {"name": "Boltzmann equation at a constant relaxation time, on r²SCAN's bands with spin–orbit coupling", "program": "The DFT code and BoltzTraP2 26.3.1", "known_error": "In our tests on 18 doped crystals with gaps under 1 eV in r²SCAN, it missed 76 measured coefficients by 24 μV/K in the median, and nine in ten by under 100."}, "notes": ["BoltzTraP2 interpolated the bands from 289 k-points that symmetry leaves distinct, and misses further points near the edges by about 1 meV.", "Each mass is that of one parabolic band with as many holes and the same conductivity or Seebeck coefficient. Those are of the holes alone, and count the undoped crystal's own among them.", "While one sign of carrier conducts, the coefficient depends on how the relaxation time changes with energy, and not on its length. The second set of values has scattering in proportion to the density of states, which in doped crystals missed measurements by more, nearly always falling short, and sometimes had the wrong sign.", "Doping only moves the Fermi level in the static crystal's bands, which is crude at 10²¹ per cm³. Phonon drag and polarons are left out, and whether the crystal can be so doped or so heated isn't calculated.", "The remaining notes are on the crystal's structure and ground state.", "The ground state's two gaps alone don't show whether spin–orbit coupling has inverted the bands."], "caution": "Some of these results are doubtful; see the notes after them.", "structure": {"cell": {"a": 5.811}, "sites": [["Sn", "4a", 0, 0, 0], ["S", "4b", 0.5, 0.5, 0.5]], "relaxed_in": "r²SCAN", "starting_structure": "a calculated one from the Materials Project"}, "values": {"net_doping_per_cm3": [1e+18, 1e+19, 1e+20, 1e+21], "seebeck_coefficient_microvolt_per_K": {"300 K": [56, 234, 82, 36], "600 K": [-25, 37, 136, 68], "900 K": [-15, 4, 125, 95]}, "seebeck_coefficient_with_scattering_by_density_of_states_microvolt_per_K": {"300 K": [71, 214, 65, -5], "600 K": [7, 55, 104, 3], "900 K": [13, 26, 89, 17]}, "conductivity_over_relaxation_time_1e18_per_ohm_m_s": {"300 K": [0.79, 2.4, 18, 110], "600 K": [6.0, 6.1, 17, 110], "900 K": [14, 14, 19, 110]}, "undoped_seebeck_coefficient_microvolt_per_K": {"300 K": -51, "600 K": -32, "900 K": -18}, "undoped_seebeck_coefficient_with_scattering_by_density_of_states_microvolt_per_K": {"300 K": -27, "600 K": 1, "900 K": 12}, "undoped_conductivity_over_relaxation_time_1e18_per_ohm_m_s": {"300 K": 0.78, "600 K": 6.0, "900 K": 14}, "undoped_carriers_of_each_sign_per_cm3": {"300 K": 1.5e+18, "600 K": 1.5e+19, "900 K": 4.2e+19}, "fermi_level_below_the_valence_band_top_eV": {"300 K": [-0.07, -0.02, 0.07, 0.39], "600 K": [-0.07, -0.05, 0.05, 0.38], "900 K": [-0.07, -0.06, 0.03, 0.36]}, "conductivity_mass_in_electron_masses": {"300 K": [0.12, 0.12, 0.16, 0.25], "600 K": [0.15, 0.16, 0.17, 0.25], "900 K": [0.18, 0.18, 0.19, 0.25]}, "seebeck_mass_in_electron_masses": {"300 K": [0.73, 0.72, 0.62, 1.2], "600 K": [0.66, 0.66, 0.65, 1.2], "900 K": [0.7, 0.7, 0.72, 1.1]}, "highest_power_factor_over_relaxation_time_1e10_W_per_m_K2_s": {"300 K": 17, "600 K": 53, "900 K": 100}, "doping_at_that_power_factor_per_cm3": {"300 K": 3e+19, "600 K": 1e+21, "900 K": 1e+21}, "seebeck_coefficient_at_that_power_factor_microvolt_per_K": {"300 K": 166, "600 K": 68, "900 K": 95}, "with_a_coefficient_of_at_least_100_microvolt_per_K": {"highest_power_factor_over_relaxation_time_1e10_W_per_m_K2_s": {"600 K": 32, "900 K": 96}, "doping_at_that_power_factor_per_cm3": {"600 K": 2e+20, "900 K": 8e+20}, "seebeck_coefficient_at_that_power_factor_microvolt_per_K": {"600 K": 113, "900 K": 100}}, "gap_of_these_bands_eV": 0.15}, "ground_state": {"method": "r²SCAN", "program": "dft", "energy_above_hull_meV_per_atom": 96, "magnetic_order": "none"}, "notes_on_the_results": {"notes": ["The undoped crystal's own electrons and holes change the coefficient by 10 μV/K or more up to 10¹⁹ per cm³ at 300 K, up to 10²⁰ at 600 K and up to 10²⁰ at 900 K, and the second set's often at heavier doping and lower temperature too. Those values, of which some even have their sign reversed, hang on the gap, and on giving electrons and holes the same relaxation time. r²SCAN usually makes a gap too narrow. HSE06 gives these bands a gap of 0.15 eV.", "The bands have a gap of 0.15 eV, against a gap or overlap of under 0.05 eV without spin–orbit coupling.", "Within 0.3 eV of their top, the valence bands have maxima at a point near k = (0.53, 0.52, 0.44) (4 valleys). Here k is in the reciprocal axes of the conventional cell. Valleys with a barrier of under 15 meV between them count as one.", "If the real crystal has a gap, even HSE06 may leave it too narrow or closed, since the structure was relaxed without one, which can move the bonds that set it.", "The undoped values hang on the gap, and the coefficient above all on the assumption that electrons and holes have the same relaxation time. At 600 and 900 K the two sets disagree even in its sign, so the bands alone don't settle it.", "The highest power factor is sought among the dopings of 10¹⁷ to 10²¹ per cm³ that give the coefficient the carriers' own sign, and leave the Fermi level within 0.5 eV of the gap. At 600 and 900 K it is still rising at one of those limits. At 600 and 900 K its coefficient is under 100 μV/K in size, so the carriers' own conduction of heat would leave a poor thermoelectric.", "The remaining notes are on the crystal's structure and ground state.", "The crystal lies 96 meV per atom above another structure of this formula, a measured one (COD 8104281) in space group Pnma.", "The ground state's bands, in r²SCAN, touch or overlap only slightly, and that functional can close a real gap."]}, "run_times": {"this_property": ["r²SCAN+SOC single point with band energies, 4 runs (2 atoms, 7×7×7 k-mesh): from 6 s (bands at 35 k-points) to 10 s (bands at 88 k-points) on 4 vCPUs (AMD EPYC), summing to 32 s.", "BoltzTraP2, band interpolation and Boltzmann transport (2 atoms, 3 bands, 289 irreducible k-points): 19 s on 4 vCPUs (AMD EPYC).", "BoltzTraP2, band interpolation and search for valleys (2 atoms, 3 bands, 289 irreducible k-points): 21 s on 4 vCPUs (AMD EPYC).", "Together these used 4.8 vCPU-minutes."]}}